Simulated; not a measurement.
{"formula": "Ca2InOsO6", "space_group": "P2_1/c", "property": "lattice thermal conductivity", "of": {"temperature_K": 300}, "method": {"name": "the phonons' Boltzmann equation with three-phonon, four-phonon and isotope scattering but none by spins, and wave-like tunnelling between branches, on forces from r²SCAN", "program": "The DFT code, phono3py 4.13 and FourPhonon 1.3, with our own scripts for the force constants", "known_error": "In our test of r²SCAN near 300 K on 44 crystals that are bonded in three dimensions, it lay typically 13% above single crystals' measured values and 50% above polycrystals', and one in ten was off by a factor of 2. None of those was a metal or a magnet, or held hydrogen."}, "notes": ["The crystal is taken as perfectly ordered, and any mixing of its elements on one kind of site, as in a solid solution, would usually lower the conductivity, and greatly if their masses differ widely.", "The conductivity is a mean over directions, for the perfect lattice as it is at 0 K, whether or not that survives to this temperature.", "The force constants were fitted to the forces in 36 randomly displaced supercells, with Born charges found by perturbation theory with PBEsol+U, on the crystal as relaxed in that, with a U of 2.5 eV on Os.", "The strongest bonds set the cubic forces' share, which says little of a loosely held atom.", "The carriers' medians are weighted by the heat that each mode carries, and that of the free path needn't be the product of the other two. These medians follow whichever modes still carry the heat, so more scattering can raise them.", "Branches are counted from the lowest at each wavevector.", "The phonons' mesh has 315 wavevectors, and a listed mode's share of the heat is that of all its equivalent wavevectors together. The modes nearest Γ also stand for the longer waves that the mesh misses, so their shares, and those of the lowest frequencies, depend on the mesh.", "Tunnelling between branches is in the conductivity, and is left out of the shares of the heat and of the medians.", "An element's sites are numbered in the order in which the structure lists them.", "The heat capacity and the diffusivity too are the vibrations' alone.", "Wavevectors q are in the reciprocal axes of the conventional cell.", "The values leave out spin–orbit coupling.", "The remaining notes are on the crystal's structure and ground state.", "With spin–orbit coupling a gap in r²SCAN is usually too narrow, so it needn't be nearer the real one than the gap without.", "The magnetic orders were compared without spin–orbit coupling, which is strong on Os, and can change which is lowest.", "r²SCAN can choose the wrong magnetic order, or give one to a crystal that really has none."], "caution": "The crystal's structure or ground state is in some doubt; see the notes after the results.", "values": {"conductivity_W_per_m_K": 5.5, "conductivity_by_axis_W_per_m_K": {"a": 5.3, "b": 5.3, "c": 5.4}, "principal_conductivities_W_per_m_K": [5.2, 5.3, 5.9], "isotopically_pure_conductivity_W_per_m_K": 5.5, "conductivity_in_100_nm_grains_W_per_m_K": 3.8, "conductivity_by_axis_within_one_100_nm_grain_W_per_m_K": {"a": 3.7, "b": 3.8, "c": 3.7}, "frequency_below_which_heat_is_carried_in_100_nm_grains_cm-1": {"50%": 79, "90%": 251}, "percent_of_heat_by_the_lowest_three_branches_in_100_nm_grains": 62, "lattice_thermal_diffusivity_mm2_per_s": 2.0, "isochoric_heat_capacity_MJ_per_m3_K": 2.69, "heat_carriers": {"median_free_path_nm": 35, "median_speed_km_per_s": 3.1, "median_lifetime_ps": 9.7, "percent_of_heat_capacity_that_carries_half_the_heat": 0.64}, "frequency_below_which_heat_is_carried_cm-1": {"50%": 67, "90%": 193}, "percent_of_heat_by_frequency_cm-1": {"0 to 50": 31, "50 to 100": 44, "100 to 150": 10, "150 to 200": 5, "200 to 250": 2, "250 to 300": 2, "300 to 350": 1, "over 350": 4}, "percent_of_heat_by_branch": {"1": 26, "2": 21, "3": 27, "4": 4, "5": 3, "6": 1, "7 to 60": 18}, "modes_that_carry_the_most_heat": [{"branch": 3, "at": "q = (0, 1/7, 0)", "equivalent_wavevectors": 2, "frequency_cm-1": 55, "speed_km_per_s": 6.4, "lifetime_ps": 22, "percent_of_heat": 4.0}, {"branch": 3, "at": "q = (1/9, 0, 0)", "equivalent_wavevectors": 2, "frequency_cm-1": 49, "speed_km_per_s": 5.8, "lifetime_ps": 30, "percent_of_heat": 3.8}, {"branch": 3, "at": "q = (0, 0, 1/5)", "equivalent_wavevectors": 2, "frequency_cm-1": 54, "speed_km_per_s": 6.2, "lifetime_ps": 21, "percent_of_heat": 3.1}, {"branch": 3, "at": "q = (1/9, 0, −1/5)", "equivalent_wavevectors": 2, "frequency_cm-1": 47, "speed_km_per_s": 5.9, "lifetime_ps": 25, "percent_of_heat": 3.1}, {"branch": 3, "at": "q = (1/9, 1/7, −1/5)", "equivalent_wavevectors": 4, "frequency_cm-1": 73, "speed_km_per_s": 6.0, "lifetime_ps": 11, "percent_of_heat": 2.5}, {"branch": 3, "at": "q = (0, 1/7, 1/5)", "equivalent_wavevectors": 4, "frequency_cm-1": 76, "speed_km_per_s": 5.8, "lifetime_ps": 11, "percent_of_heat": 2.5}, {"branch": 1, "at": "q = (1/9, 0, −1/5)", "equivalent_wavevectors": 2, "frequency_cm-1": 25, "speed_km_per_s": 3.3, "lifetime_ps": 61, "percent_of_heat": 2.3}, {"branch": 3, "at": "q = (1/9, 1/7, 0)", "equivalent_wavevectors": 4, "frequency_cm-1": 75, "speed_km_per_s": 6.0, "lifetime_ps": 8.2, "percent_of_heat": 2.0}], "heat_capacity_weighted_anharmonic_linewidth_percent_of_frequency": 2.3, "cubic_forces_at_classical_thermal_displacements_percent_of_harmonic": 16, "four_phonon_percent_of_heat_carrying_phonons_scattering": 10, "tunnelling_percent_of_conductivity": 9}, "structure": {"cell": {"a": 5.476, "b": 5.691, "c": 9.564, "beta": 124.81}, "sites": [["Ca", "4e", 0.2646, 0.0584, 0.7487], ["In", "2a", 0, 0, 0], ["Os", "2d", 0.5, 0, 0.5], ["O", "4e", 0.1559, 0.0402, 0.2623], ["O", "4e", 0.2607, 0.6887, 0.0523], ["O", "4e", 0.376, 0.2128, 0.0588]], "relaxed_in": "r²SCAN", "starting_structure": "a calculated one from the Materials Project"}, "ground_state": {"method": "r²SCAN", "program": "dft", "energy_above_hull_meV_per_atom": 0, "magnetic_order": "antiferromagnetic"}, "notes_on_the_results": {"notes": ["The direction of the lowest principal value lies 23° from a.", "The forces are those of the antiferromagnetic state that was calculated, at 0 K. Its spins then have less symmetry than the crystal, so the fit averages the force constants over their domains, and misses the harmonic forces by 0.2%. Heat that the spins carry is left out, and so is their scattering of phonons. That scattering would lower the lattice's part, above all where the spins are disordered. In our test at 300 K, MnF₂, MnO and MnTe, and NiO and Fe₂O₃ with a U, came out at 0.7 to 1.4 times their measured conductivities, but Cr₂O₃ at 3.4 times.", "The conductivity would be 11% higher without four-phonon scattering, and unchanged in the relaxation-time approximation.", "Our own correction for the longest sound waves, which phono3py's mesh samples poorly, gives 16% of the conductivity.", "The grains' walls are taken to scatter every phonon. The conductivity in grains includes 0.52 W/(m K) of tunnelling, which was calculated again with the walls' scattering added to the modes' widths. The values by axis within one grain include tunnelling.", "Tunnelling isn't calculated again for the mean values without four-phonon scattering and with one isotope of each element, but is held at 0.52 W/(m K).", "By the fitted force constants, the lowest optical mode at Γ is 90 cm⁻¹, moving the atoms mostly along a, with 48% of its kinetic energy on Os, 21% on O (11% on O2), 19% on In and 12% on Ca; and the lowest mode of the waves that double the cell, at q = (0, 0, 1/2), is 62 cm⁻¹, moving the atoms mostly along a, with 39% of its kinetic energy on Os, 26% on In, 20% on O and 15% on Ca. A mode can be low because its atoms are heavy, so these shares needn't show which atom is held most loosely.", "A separate calculation of its harmonic spectrum, by frozen waves, found no imaginary mode at its own wavevectors.", "The remaining notes are on the crystal's structure and ground state.", "The ground state's band edges weren't searched for again with spin–orbit coupling, so its gap with that may be too wide.", "Without a U, the gap in r²SCAN of a compound with moments on an open d shell can be several times too narrow."]}, "run_times": {"this_property": ["Drawing of randomly displaced supercells: 2 s on 4 vCPUs (AMD EPYC).", "r²SCAN single point, 40 runs (spin-polarised): from 23 s (120 atoms, 4 k-points) to 4.9 min (200 atoms, 12 k-points) on 16 vCPUs (AMD EPYC), summing to 48 min.", "PBEsol+U single point, 2 runs (40 atoms, spin-polarised): 52 s (24 k-points) and 84 s (90 k-points) on 4 vCPUs.", "PBEsol+U relaxation (40 atoms, 24 k-points, spin-polarised, 5 steps): 24 s on 16 vCPUs (AMD EPYC).", "PBEsol+U single point with band energies (40 atoms, 90 k-points, bands at 93 k-points, spin-polarised): 58 s on 16 vCPUs (AMD EPYC 9R45).", "PBEsol+U single point with band energies (40 atoms, 90 k-points, bands at 33 k-points, spin-polarised): 3.0 min on 4 vCPUs (Intel Xeon 6975P-C).", "PBEsol+U DFPT permittivity and Born charges with their ground state (40 atoms, 48 k-points, 4×4×4 k-mesh for the field's response in a reduced basis, spin-polarised): 7.6 min on one H100 GPU.", "phono3py and FourPhonon, phonon Boltzmann transport with three-phonon scattering and randomly sampled four-phonon processes, after a fit of force constants to given forces (20 atoms, 315 three-phonon q-points): 4.8 min on 16 vCPUs (Intel Xeon).", "Together these used 15 vCPU-hours and 7.6 min of an H100."]}}